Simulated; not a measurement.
{"formula": "C8H14AgNO5S", "space_group": "P-1", "property": "Bader charges", "method": {"name": "r²SCAN+rVV10, with Bader's analysis of the density", "program": "our DFT code", "known_error": "In our tests on over 100 crystals, our DFT code's and VASP's mean charges of an element differed by 0.01 e in the median, and by about 0.3 e at most, in perchlorates, where our DFT code's match a calculation with all the electrons."}, "notes": ["Sites are numbered by element in the order of the structure's list, and are given only where an element's atoms differ by 0.05 e or more.", "A Bader charge is not an oxidation state: in a salt it's usually smaller, and in an alloy it also counts how the atoms share the space.", "Our own script averages the atoms' charges, and gives any maximum of the density on a bond between two like atoms of a non-metal or metalloid to those atoms.", "The remaining notes are on the crystal's structure and ground state.", "r²SCAN+rVV10 puts Cu's and Ag's filled d levels too high, so such a compound's gap is typically 0.6 to 1.1 eV too narrow, and can close."], "caution": "The crystal's structure or ground state is in some doubt; see the notes after the results.", "values": {"mean_charges_e": {"Ag": 0.65, "C": 0.01, "O": -1.33, "N": -1.22, "H": 0.27, "S": 3.39}, "charges_of_unlike_sites_e": {"C1": 0.38, "C2": 0.01, "C3": 0.0, "C4": -0.2, "C5": -0.02, "C6": -0.02, "C7": -0.03, "C8": -0.02, "O1": -1.41, "O2": -1.23, "O3": -1.22, "O4": -1.41, "O5": -1.41, "H1": 0.04, "H2": 0.47, "H3": 0.64, "H4": 0.01, "H5": 0.04, "H6": 0.04, "H7": 0.49, "H8": 0.63, "H9": 0.64, "H10": 0.03, "H11": 0.05, "H12": 0.06, "H13": 0.01, "H14": 0.61}, "mean_basin_volumes_Å3": {"Ag": 22.0, "C": 9.8, "O": 17.0, "N": 12.4, "H": 4.6, "S": 5.1}}, "structure": {"cell": {"a": 6.277, "b": 7.486, "c": 11.853, "alpha": 75.02, "beta": 90.34, "gamma": 88.11}, "sites": [["Ag", "2i", 0.0982, 0.0057, 0.1185], ["C", "2i", 0.0499, 0.2793, 0.2766], ["C", "2i", 0.0982, 0.7135, 0.5], ["C", "2i", 0.1092, 0.2171, 0.4869], ["C", "2i", 0.1539, 0.6475, 0.7102], ["C", "2i", 0.179, 0.7112, 0.382], ["C", "2i", 0.1786, 0.2145, 0.3763], ["C", "2i", 0.2254, 0.6466, 0.5991], ["C", "2i", 0.2529, 0.1468, 0.5912], ["O", "2i", 0.1936, 0.4664, 0.9276], ["O", "2i", 0.1532, 0.7322, 0.0876], ["O", "2i", 0.2906, 0.0663, 0.9105], ["O", "2i", 0.425, 0.725, 0.8552], ["O", "2i", 0.4835, 0.4373, 0.7976], ["N", "2i", 0.1278, 0.2655, 0.1676], ["H", "2i", 0.0721, 0.6397, 0.3366], ["H", "2i", 0.0556, 0.3597, 0.0995], ["H", "2i", 0.0283, 0.656, 0.0942], ["H", "2i", 0.1906, 0.8528, 0.3259], ["H", "2i", 0.1841, 0.0301, 0.6542], ["H", "2i", 0.2769, 0.2535, 0.6377], ["H", "2i", 0.2897, 0.2795, 0.1618], ["H", "2i", 0.3625, 0.9564, 0.8978], ["H", "2i", 0.2756, 0.6553, 0.1251], ["H", "2i", 0.3363, 0.6438, 0.3869], ["H", "2i", 0.3381, 0.1609, 0.3656], ["H", "2i", 0.3844, 0.5903, 0.5911], ["H", "2i", 0.4085, 0.1015, 0.5662], ["H", "2i", 0.37, 0.1731, 0.8713], ["S", "2i", 0.3272, 0.5633, 0.8315]], "relaxed_in": "r²SCAN+rVV10", "starting_structure": "a measured one from the Crystallography Open Database"}, "ground_state": {"method": "r²SCAN+rVV10", "program": "our DFT code", "energy_above_hull_meV_per_atom": 157, "magnetic_order": "none"}, "notes_on_the_results": {"notes": ["The remaining notes are on the crystal's structure and ground state.", "The crystal's relaxation moved far from the starting structure.", "Its volume ends 9% smaller than in the measured structure from which it began. The calculation leaves out thermal and zero-point expansion."]}, "run_times": {"this_property": ["Our DFT code, r²SCAN+rVV10 single point with Bader charges (60 atoms, 72 k-points): 77 s on 16 vCPUs (Intel Xeon)."]}}